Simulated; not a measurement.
{"step": "cyclo[C(CH2CH3)(SiI3)CHCHCHCH]* → cyclo[C(CH2CH3)(SiI2)CHCHCHCH]* + I*", "face": "NiSi₂(111)", "about": "Part of a network of reactions for the thermal atomic layer deposition of NiSi2 on itself. The slab was cut from the crystal at rev-vdW-DF2's lattice (a = 5.437 Å), and is 10.9 Å thick, with its lowest 50% of atoms held and Si outermost. In rev-vdW-DF2 it had the lowest surface energy of 18 endings of 9 low-index faces that aren't polar, each in its smallest cell, at chemical potentials midway between those of the film's equilibria with its two neighbouring solids. In rev-vdW-DF2's tests of this slab with Cl, CO and an adatom, a finer k-mesh than the energies' moved an energy of adsorption by up to 0.02 eV (2.5%), a wider cell (where the site was the same) by 0.009 eV (1.1%), and more held layers by 0.01 eV (1.2%), where the percentages are of those energies' mean size.", "method": "Plane-wave PAW DFT in our DFT code. rev-vdW-DF2 made the structures and vibrations, from starts that learned potentials proposed, and r²SCAN+rVV10, optB88-vdW and RPBE are single points on those structures. optB88-vdW is close kin to rev-vdW-DF2, so their agreement shows little, and RPBE has no dispersion, so it binds large fragments too weakly. A star marks what is adsorbed. Each fragment is alone in its cell on a clean face, where a film that grows is crowded and rough. Energies are electronic, with no zero-point energy unless they say so. The slab is Ni48Si96, with its lowest 72 atoms held, in a cell of 1.54 nm² by 30 Å, with a dipole correction. Its k-mesh is 2×2 shifted for structures and 2×2 shifted for energies, which are extrapolated from a Gaussian smearing of 0.2 eV. Each energy had a search for lower electronic states. rev-vdW-DF2's also tested for a magnet, and the other methods have spin only where it found one. Wavenumbers are with the slab held still, so by the reduced mass the stretch of a bond to one of its atoms is too low, by up to about half where that atom is much the lighter. Reactants and products are each at their lowest found, and apart, from runs that aren't among those timed here. For a metal complex that any cycle doses, a whole silane, H2, O2, O3 and N2O, that is only among the forms in which it lands from the gas. Free molecules and solids were relaxed in rev-vdW-DF2 too, in cells and meshes of their own, and each method has one cutoff for them and the slab. Atoms count as bonded within 1.22 times the sum of their covalent radii plus 0.1 Å, and hollows of different stacking aren't told apart.", "search": "The learned potential PET-MAD began 18 scans and 40 guesses with the bonds half made, and refined the lowest, which it also tried at 24 other places. Another learned potential climbed from 32 copies of the lowest tops. DFT tried 3 of the lowest paths, and a lower one may exist. Moves between sites and conformers are taken to be faster than the step. One calculator jumped between all these structures, which is the likely cause of any warning on its trajectory's energy.", "known_errors": ["Against 15 barriers of small molecules on Ru, Rh, Ir and NiAl, derived from measurements (three are those of functionals that match molecular beams, one of them RPBE), the mean absolute error was 0.41 eV (46% of the mean size) in rev-vdW-DF2, 0.50 (55%) in r²SCAN+rVV10, 0.35 (39%) in optB88-vdW and 0.16 (18%) in RPBE. On average rev-vdW-DF2 put the 7 from the gas 0.56 eV (77%) too low, the 5 splittings on the surface 0.29 eV (31%) too low and the 3 recombinations 0.28 eV (22%) too high. In rev-vdW-DF2, 29 differences between them of over 0.2 eV (0.87 on average) were 58% off, and 86% had the right sign. So rev-vdW-DF2 missed our pass mark (0.2 eV and 25%, with differences under 50% off and 85% right in sign). RPBE met it. Trends between faces are barely tested. No measured case had a halogen, a precursor or a large ligand, or was on Mo or a silicide.", "A random 162 steps were searched again on PET-MAD alone, about three times as hard and from another seed. In rev-vdW-DF2 its top was over 0.1 eV lower (about 14% of a typical barrier) in 24, and that much higher in 11. Only 10 of the lower ones were converged saddles that lead to the products, and those were at most 0.5 eV lower.", "As a test of the program alone, VASP made r²SCAN+rVV10 single points on the same structures for 1099 steps of smaller fragments without spin. Its barriers differed from our DFT code's by a mean 0.004 eV (0.6% of their mean size), and by at most 0.03."], "outcome": "The top is a saddle that was converged on DFT's forces, with a negative curvature along its mode. DFT relaxations from its two sides gave the structures before and after it. Those could stop at 0.05 eV/Å, so either may be a shelf and no true minimum.", "top_above_the_reactants_eV": {"rev-vdW-DF2": 0.78, "r²SCAN+rVV10": 0.85, "optB88-vdW": 0.76, "RPBE": 0.93, "range": "0.17 eV, 20% of their mean size (0.09 eV without RPBE)"}, "top_above_the_free_molecule_eV": {"rev-vdW-DF2": -0.31, "r²SCAN+rVV10": -0.36, "optB88-vdW": -0.47, "RPBE": 1.43, "range": "1.90 eV, 296% of their mean size (0.16 eV without RPBE)", "signs": "differ, but only by RPBE's"}, "reaction_energy_eV": {"rev-vdW-DF2": -1.21, "r²SCAN+rVV10": -1.37, "optB88-vdW": -1.18, "RPBE": -0.84, "range": "0.53 eV, 46% of their mean size (0.19 eV without RPBE)", "signs": "agree"}, "rates": {"about": "By transition-state theory, at kT/h over the highest in free energy of the top and the two sides, with no tunnelling, diffusion or count of equivalent paths. Where two fragments meet, a constant is per site, and is to be multiplied by both coverages. The adsorbate's atoms vibrate harmonically on a rigid slab, with imaginary modes and those under 50 cm⁻¹ raised to that, which understates the entropy of what is loosely bound.", "°C": [200, 300, 400], "forward": {"rev-vdW-DF2_zero_point_change_to_the_top_eV": -0.04, "rev-vdW-DF2_prefactor_over_the_top_at_300_°C_per_s": "6.2e+12", "log10_rate_constant_per_s": {"rev-vdW-DF2": [4.8, 6.2, 7.2], "r²SCAN+rVV10": [4.1, 5.7, 6.8], "optB88-vdW": [5.0, 6.4, 7.4], "RPBE": [3.2, 4.9, 6.1], "range": [1.8, 1.5, 1.3], "range_without_RPBE": [0.9, 0.7, 0.6]}}, "backward": {"rev-vdW-DF2_zero_point_change_to_the_top_eV": -0.04, "rev-vdW-DF2_prefactor_over_the_top_at_300_°C_per_s": "1.5e+13", "log10_rate_constant_per_s": {"rev-vdW-DF2": [-7.7, -4.0, -1.5], "r²SCAN+rVV10": [-10.1, -6.0, -3.1], "optB88-vdW": [-7.2, -3.6, -1.1], "RPBE": [-5.4, -2.1, 0.2], "range": [4.7, 3.9, 3.3], "range_without_RPBE": [2.9, 2.4, 2.0]}}, "from_the_gas": {"about": "Of an ideal gas that is trapped at every collision, and then either leaves or takes this step, on 15 sites a nm².", "collisions_per_site_and_s_at_10_Pa": [3600.0, 3300.0, 3000.0], "log10_chance_per_collision": {"rev-vdW-DF2": [-4.1, -4.6, -4.9], "r²SCAN+rVV10": [-3.5, -4.1, -4.4], "optB88-vdW": [-2.4, -3.2, -3.7], "RPBE": [-22.6, -19.8, -17.9], "range": [20.2, 16.6, 14.2], "range_without_RPBE": [1.7, 1.4, 1.2]}}}, "in_rev-vdW-DF2": {"apart": {"cyclo[C(CH2CH3)(SiI3)CHCHCHCH]*": "C to 1 Si (×2)", "cyclo[C(CH2CH3)(SiI2)CHCHCHCH]*": "Si to 1 Si; C to 1 Si (×2)", "I*": "I to 1 Si"}, "along_the_path": {"before": {"eV_against_the_top_on_the_structures_mesh": -0.8, "parting_Si9–I12_Å": 2.48, "bonded": "C to 1 Si (×2)"}, "top": {"eV_against_the_top_on_the_structures_mesh": 0.0, "parting_Si9–I12_Å": 3.38, "bonded": "I to 1 Si; C to 1 Si (×2)"}, "after": {"eV_against_the_top_on_the_structures_mesh": -0.02, "parting_Si9–I12_Å": 3.96, "bonded": "I to 1 Si; C to 1 Si (×2)"}}, "at_the_top": {"bonds_to_the_slab_Å": {"I12–Si(s)": [2.64], "C17–Si(s)": [1.98], "C19–Si(s)": [1.98]}, "own_bonds_Å": {"C1–C5": 1.52, "C5–C8": 1.54, "C8–Si9": 2.0, "Si9–I10": 2.54, "Si9–I11": 2.51, "C8–C13": 1.49, "C13–C15": 1.34, "C15–C17": 1.49, "C8–C19": 1.56, "C17–C19": 1.57}, "bader_charge_e": -1.42, "bader_charges_e": {"C1": 0.03, "C5": 0.03, "C8": -0.49, "Si9": 1.28, "I10": -0.4, "I11": -0.41, "I12": -0.34, "C13": -0.04, "C15": -0.04, "C17": -0.56, "C19": -0.58}, "work_function_eV": {"clean": 4.74, "with_it": 4.86}, "moment_of_the_cell_μB": 0.72, "largest_move_of_a_slab_atom_Å": 0.27, "wavenumbers_cm-1": "21i 12 19 33 37 43 52 71 81 85 96 126 146 169 198 214 242 275 301 356 357 411 443 561 624 675 740 758 782 818 855 920 949 988 1008 1040 1055 1072 1099 1118 1139 1187 1227 1253 1304 1331 1368 1399 1442 1446 1565 2832 2862 2882 2947 2954 3007 3016 3084 3111", "structure_Å": "C1 0.00 0.00 4.10; H2 0.62 -0.76 4.60; H3 -0.72 0.39 4.84; H4 0.66 0.83 3.81; C5 -0.70 -0.55 2.87; H6 0.06 -0.84 2.12; H7 -1.29 0.25 2.39; C8 -1.59 -1.79 3.05; Si9 -3.19 -1.43 4.20; I10 -4.01 0.85 3.44; I11 -2.68 -1.44 6.65; I12 -5.76 -2.99 2.65; C13 -0.85 -3.00 3.52; H14 -0.15 -2.96 4.36; C15 -1.16 -4.10 2.83; H16 -0.75 -5.10 3.01; C17 -2.22 -3.85 1.80; H18 -3.18 -4.27 2.16; C19 -2.33 -2.28 1.77; H20 -3.41 -2.03 1.84; Si(s) -5.41 -3.05 0.04; Si(s) -2.04 -4.78 0.07; Si(s) -2.02 -1.33 0.06"}}, "notes": ["cyclo[C(CH2CH3)(SiI3)CHCHCHCH]* is taken as it lands from the gas, with no full bond from its Si to the slab. A form with one may be much lower, and may be the one in which it lands on another face.", "Whatever has over nine atoms other than H is in a wider cell than the rest. Each energy is taken against its own cell's clean slab.", "In RPBE the reactant lies above the free molecule at this structure, so that method's rates here mean little."], "run_times": ["a search for a fragment's poses with the learned potential PET-MAD (164 atoms): 1,626 s on 16 vCPUs (AMD EPYC).", "a search for a step's saddles with the learned potential PET-MAD (164 atoms): 3,574 s on 16 vCPUs (AMD EPYC).", "rev-vdW-DF2 search for a saddle and its ends in our DFT code, with the learned potential PET-MAD choosing the steps, 2 runs (164 atoms): 997 to 2,032 s each on 16 vCPUs (AMD EPYC, Intel Xeon).", "rev-vdW-DF2 relaxation of a slab in our DFT code (144 atoms): 56 s on 16 vCPUs (AMD EPYC).", "rev-vdW-DF2 single point on a slab in our DFT code, with a search for lower electronic states, 3 runs (144 to 164 atoms): 43 to 2,073 s each on 16 vCPUs (AMD EPYC, Intel Xeon).", "r²SCAN+rVV10 single point on a slab in our DFT code, with a search for lower electronic states, 2 runs (144 to 164 atoms): 229 to 633 s each on 16 vCPUs (AMD EPYC, Intel Xeon).", "optB88-vdW single point on a slab in our DFT code, with a search for lower electronic states, 2 runs (144 to 164 atoms): 49 to 446 s each on 16 vCPUs (AMD EPYC).", "RPBE single point on a slab in our DFT code, with a search for lower electronic states, 2 runs (144 to 164 atoms): 35 to 874 s each on 16 vCPUs (AMD EPYC, Intel Xeon).", "searches for saddles and their ends with a learned potential, and not DFT (164 atoms): 26 s on one shared H100.", "rev-vdW-DF2 force constants of an adsorbate by finite differences in our DFT code, 4 runs (164 atoms): 1,363 to 4,226 s each on 16 vCPUs (Intel Xeon)."]}